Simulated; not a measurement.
{"step": "Ru(cymene)(chd)* → Ru(cyclo[CH2CHCHCHCHCH])(cymene)* + H*", "abbreviations": {"cymene": "p-cymene, C10H14", "chd": "1,3-cyclohexadiene, C6H8"}, "face": "Ru(10-11)", "about": "Part of a network of reactions for the thermal atomic layer deposition of Ru on itself. The slab was cut from the crystal at rev-vdW-DF2's lattice (a = 2.711, c = 4.276 Å), and is 6.5 Å thick, with its lowest 50% of atoms held. In rev-vdW-DF2 its surface energy is 10% above that of the lowest face that was tried, (0001). In rev-vdW-DF2's tests of this slab with Cl, CO and an adatom, a finer k-mesh than the energies' moved an energy of adsorption by up to 0.02 eV (1.0%), a wider cell (where the site was the same) by 0.008 eV (0.4%), and more held layers by 0.09 eV (4.8%), where the percentages are of those energies' mean size.", "method": "Plane-wave PAW DFT in our DFT code. rev-vdW-DF2 made the structures and vibrations, from starts that learned potentials proposed, and r²SCAN+rVV10, optB88-vdW and RPBE are single points on those structures. optB88-vdW is close kin to rev-vdW-DF2, so their agreement shows little, and RPBE has no dispersion, so it binds large fragments too weakly. A star marks what is adsorbed. Each fragment is alone in its cell on a clean face, where a film that grows is crowded and rough. Energies are electronic, with no zero-point energy unless they say so. The slab is Ru96, with its lowest 48 atoms held, in a cell of 1.59 nm² by 27.5 Å, with a dipole correction. Its k-mesh is 2×2 shifted for structures and 2×2 shifted for energies, which are extrapolated from a Gaussian smearing of 0.2 eV. Each energy had a search for lower electronic states. rev-vdW-DF2's also tested for a magnet, and the other methods have spin only where it found one. Wavenumbers are with the slab held still, so by the reduced mass the stretch of a bond to one of its atoms is too low, by up to about half where that atom is much the lighter. Reactants and products are each at their lowest found, and apart, from runs that aren't among those timed here. For a metal complex that any cycle doses, a whole silane, H2, O2, O3 and N2O, that is only among the forms in which it lands from the gas. Free molecules and solids were relaxed in rev-vdW-DF2 too, in cells and meshes of their own, and each method has one cutoff for them and the slab. Atoms count as bonded within 1.22 times the sum of their covalent radii plus 0.1 Å, and hollows of different stacking aren't told apart.", "search": "The learned potential PET-MAD began 18 scans and 40 guesses with the bonds half made, and refined the lowest, which it also tried at 24 other places. Another learned potential climbed from 32 copies of the lowest tops. DFT tried 3 of the lowest paths, and a lower one may exist. Moves between sites and conformers are taken to be faster than the step. One calculator jumped between all these structures, which is the likely cause of any warning on its trajectory's energy.", "known_errors": ["Against 15 barriers of small molecules on Ru, Rh, Ir and NiAl, derived from measurements (three are those of functionals that match molecular beams, one of them RPBE), the mean absolute error was 0.41 eV (46% of the mean size) in rev-vdW-DF2, 0.50 (55%) in r²SCAN+rVV10, 0.35 (39%) in optB88-vdW and 0.16 (18%) in RPBE. On average rev-vdW-DF2 put the 7 from the gas 0.56 eV (77%) too low, the 5 splittings on the surface 0.29 eV (31%) too low and the 3 recombinations 0.28 eV (22%) too high. In rev-vdW-DF2, 29 differences between them of over 0.2 eV (0.87 on average) were 58% off, and 86% had the right sign. So rev-vdW-DF2 missed our pass mark (0.2 eV and 25%, with differences under 50% off and 85% right in sign). RPBE met it. Trends between faces are barely tested. No measured case had a halogen, a precursor or a large ligand, or was on Mo or a silicide.", "In all 26 whole reactions that were checked against tabulated enthalpies (of metal halides, carbonyls and RuO₄), all four methods put the way from the gaseous precursor to the film too far uphill, by a mean 1.6 to 1.9 eV a molecule (47% to 57% of the mean size). Their spread doesn't show this error, and how it's shared among the steps is unknown.", "A random 162 steps were searched again on PET-MAD alone, about three times as hard and from another seed. In rev-vdW-DF2 its top was over 0.1 eV lower (about 14% of a typical barrier) in 24, and that much higher in 11. Only 10 of the lower ones were converged saddles that lead to the products, and those were at most 0.5 eV lower.", "As a test of the program alone, VASP made r²SCAN+rVV10 single points on the same structures for 1099 steps of smaller fragments without spin. Its barriers differed from our DFT code's by a mean 0.004 eV (0.6% of their mean size), and by at most 0.03."], "outcome": "The top is a saddle that was converged on DFT's forces, with a negative curvature along its mode. DFT relaxations from its two sides gave the structures before and after it. Those could stop at 0.05 eV/Å, so either may be a shelf and no true minimum.", "top_above_the_reactants_eV": {"rev-vdW-DF2": 0.72, "r²SCAN+rVV10": 0.75, "optB88-vdW": 0.73, "RPBE": 0.28, "range": "0.47 eV, 76% of their mean size (0.03 eV without RPBE)"}, "top_above_the_free_molecule_eV": {"rev-vdW-DF2": -1.27, "r²SCAN+rVV10": -1.75, "optB88-vdW": -1.21, "RPBE": 1.08, "range": "2.83 eV, 213% of their mean size (0.54 eV without RPBE)", "signs": "differ, but only by RPBE's"}, "reaction_energy_eV": {"rev-vdW-DF2": -3.52, "r²SCAN+rVV10": -3.86, "optB88-vdW": -3.17, "RPBE": -2.15, "range": "1.71 eV, 54% of their mean size (0.69 eV without RPBE)", "signs": "agree"}, "rates": {"about": "By transition-state theory, at kT/h over the highest in free energy of the top and the two sides, with no tunnelling, diffusion or count of equivalent paths. Where two fragments meet, a constant is per site, and is to be multiplied by both coverages. The adsorbate's atoms vibrate harmonically on a rigid slab, with imaginary modes and those under 50 cm⁻¹ raised to that, which understates the entropy of what is loosely bound.", "°C": [200, 300, 400], "forward": {"rev-vdW-DF2_zero_point_change_to_the_top_eV": -0.12, "rev-vdW-DF2_prefactor_over_the_top_at_300_°C_per_s": "8.5e+12", "log10_rate_constant_per_s": {"rev-vdW-DF2": [6.5, 7.7, 8.5], "r²SCAN+rVV10": [6.1, 7.3, 8.2], "optB88-vdW": [6.4, 7.6, 8.4], "RPBE": [11.2, 11.5, 11.8], "range": [5.1, 4.2, 3.6], "range_without_RPBE": [0.4, 0.4, 0.3]}}, "backward": {"rev-vdW-DF2_zero_point_change_to_the_top_eV": 0.15, "rev-vdW-DF2_prefactor_over_the_top_at_300_°C_per_s": "1.8e+14", "log10_rate_constant_per_s": {"rev-vdW-DF2": [-32.5, -24.3, -18.5], "r²SCAN+rVV10": [-36.6, -27.7, -21.4], "optB88-vdW": [-29.0, -21.4, -16.0], "RPBE": [-13.2, -8.4, -5.0], "range": [23.4, 19.3, 16.4], "range_without_RPBE": [7.6, 6.3, 5.4]}}, "from_the_gas": {"about": "Of an ideal gas that is trapped at every collision, and then either leaves or takes this step, on 15 sites a nm².", "collisions_per_site_and_s_at_10_Pa": [4500.0, 4100.0, 3800.0], "log10_chance_per_collision": {"rev-vdW-DF2": [0.0, 0.0, 0.0], "r²SCAN+rVV10": [0.0, 0.0, 0.0], "optB88-vdW": [0.0, 0.0, 0.0], "RPBE": [-15.6, -13.9, -12.6], "range": [15.6, 13.9, 12.6], "range_without_RPBE": [0.0, 0.0, 0.0]}}}, "in_rev-vdW-DF2": {"apart": {"Ru(cymene)(chd)*": "C to 1 Ru (×4); H to 1 Ru", "Ru(cyclo[CH2CHCHCHCHCH])(cymene)*": "Ru to 4 Ru; C to 1 Ru (×9); C to 2 Ru (×2); H to 1 Ru", "H*": "H to 3 Ru"}, "along_the_path": {"before": {"eV_against_the_top_on_the_structures_mesh": -0.28, "parting_C32–H34_Å": 1.12, "bonded": "C to 1 Ru (×2); C to 3 Ru; H to 1 Ru"}, "top": {"eV_against_the_top_on_the_structures_mesh": 0.0, "parting_C32–H34_Å": 1.52, "bonded": "C to 1 Ru (×4); H to 1 Ru; H to 2 Ru"}, "after": {"eV_against_the_top_on_the_structures_mesh": -0.64, "parting_C32–H34_Å": 3.15, "bonded": "C to 1 Ru (×3); C to 2 Ru; H to 1 Ru; H to 2 Ru"}}, "at_the_top": {"bonds_to_the_slab_Å": {"C26–Ru(s)": [2.41], "C28–Ru(s)": [2.22], "H29–Ru(s)": [1.92], "C30–Ru(s)": [2.27], "C32–Ru(s)": [2.29], "H34–Ru(s)": [1.76, 1.94]}, "own_bonds_Å": {"Ru1–C6": 2.22, "C2–C6": 1.5, "Ru1–C7": 2.21, "C6–C7": 1.43, "Ru1–C9": 2.27, "C7–C9": 1.42, "Ru1–C11": 2.28, "C9–C11": 1.42, "C11–C12": 1.52, "C12–C14": 1.53, "C12–C18": 1.53, "Ru1–C22": 2.21, "C11–C22": 1.43, "Ru1–C24": 2.18, "C6–C24": 1.43, "C22–C24": 1.42, "Ru1–C26": 2.16, "Ru1–C28": 2.2, "C26–C28": 1.48, "C28–H29": 1.17, "Ru1–C30": 2.27, "C28–C30": 1.5, "C30–C32": 1.47, "C32–C35": 1.53, "Ru1–C38": 2.16, "C26–C38": 1.45, "C35–C38": 1.51}, "bader_charge_e": -0.03, "bader_charges_e": {"Ru1": 0.66, "C2": 0.05, "C6": -0.06, "C7": -0.09, "C9": -0.08, "C11": -0.05, "C12": 0.08, "C14": 0.01, "C18": 0.01, "C22": -0.09, "C24": -0.08, "C26": -0.21, "C28": -0.27, "C30": -0.21, "C32": -0.07, "C35": 0.06, "C38": -0.1}, "work_function_eV": {"clean": 5.2, "with_it": 3.46}, "d_band_centre_of_the_bonded_atoms_when_clean_eV": -1.38, "largest_move_of_a_slab_atom_Å": 0.2, "wavenumbers_cm-1": "545i 27 29 37 56 68 72 88 95 116 162 179 183 185 219 244 249 274 300 319 334 340 343 359 381 387 412 417 435 454 470 485 532 542 549 587 621 631 676 739 789 810 815 822 834 843 862 866 876 894 910 914 923 937 941 950 969 987 1019 1042 1052 1063 1072 1084 1107 1108 1113 1145 1170 1182 1185 1201 1243 1264 1267 1289 1296 1314 1326 1337 1346 1362 1366 1368 1374 1413 1419 1428 1430 1436 1439 1448 1458 1469 1500 1510 2204 2844 2867 2881 2901 2934 2936 2971 2979 2994 3005 3012 3012 3020 3025 3028 3043 3071 3073 3083 3106", "structure_Å": "Ru1 0.00 0.00 3.99; C2 -0.18 -2.18 6.57; H3 -0.54 -2.26 7.61; H4 -0.66 -2.97 5.98; H5 0.91 -2.37 6.58; C6 -0.48 -0.83 6.00; C7 -1.69 -0.56 5.30; H8 -2.39 -1.38 5.12; C9 -2.00 0.73 4.78; H10 -2.93 0.85 4.22; C11 -1.08 1.80 4.89; C12 -1.37 3.20 4.36; H13 -1.34 3.86 5.25; C14 -2.76 3.33 3.72; H15 -2.86 2.69 2.83; H16 -3.57 3.07 4.42; H17 -2.92 4.37 3.38; C18 -0.29 3.69 3.38; H19 0.73 3.61 3.79; H20 -0.32 3.10 2.45; H21 -0.47 4.74 3.11; C22 0.15 1.54 5.57; H23 0.90 2.33 5.65; C24 0.44 0.26 6.12; H25 1.41 0.09 6.59; C26 1.39 0.34 2.37; H27 1.70 1.39 2.34; C28 0.09 -0.08 1.79; H29 -0.73 0.74 1.64; C30 -0.36 -1.42 2.27; H31 -1.43 -1.64 2.28; C32 0.62 -2.51 2.40; H33 0.18 -3.43 2.81; H34 1.15 -3.23 1.18; C35 1.95 -2.09 3.03; H36 2.07 -2.63 3.98; H37 2.81 -2.38 2.39; C38 1.96 -0.60 3.30; H39 2.82 -0.24 3.87; Ru(s) 2.01 0.07 0.06; Ru(s) -0.62 0.41 -0.25; Ru(s) 0.20 -2.13 0.18; Ru(s) 2.29 -3.79 -0.29"}}, "notes": ["Ru(cymene)(chd)* is taken as it lands from the gas, with no full bond from its Ru to the slab. A form with one may be much lower, and may be the one in which it lands on another face.", "Whatever has over nine atoms other than H is in a wider cell than the rest. Each energy is taken against its own cell's clean slab.", "In RPBE the reactant lies above the free molecule at this structure, so that method's rates here mean little."], "doubts": ["Some of these results are doubtful; see the notes after them."], "notes_on_the_results": {"doubts": ["Ru(cyclo[CH2CHCHCHCHCH])(cymene)* has a ring that lies on the slab, and holds its Ru by only one carbon, so it's well on the way to splitting."]}, "run_times": ["a search for a fragment's poses with the learned potential PET-MAD (135 atoms): 1,591 s on 16 vCPUs (AMD EPYC).", "a search for a step's saddles with the learned potential PET-MAD (135 atoms): 5,408 s on 16 vCPUs (Intel Xeon).", "rev-vdW-DF2 search for a saddle and its ends in our DFT code, with the learned potential PET-MAD choosing the steps (135 atoms): 11,002 s on 16 vCPUs (Intel Xeon).", "rev-vdW-DF2 relaxation of a slab in our DFT code (96 atoms): 107 s on 16 vCPUs (Intel Xeon).", "rev-vdW-DF2 single point on a slab in our DFT code, with a search for lower electronic states, 3 runs (96 to 135 atoms): 41 to 644 s each on 16 vCPUs (AMD EPYC).", "r²SCAN+rVV10 single point on a slab in our DFT code, with a search for lower electronic states, 2 runs (96 to 135 atoms): 284 to 641 s each on 16 vCPUs (AMD EPYC, Intel Xeon).", "optB88-vdW single point on a slab in our DFT code, with a search for lower electronic states, 2 runs (96 to 135 atoms): 58 to 240 s each on 16 vCPUs (AMD EPYC, Intel Xeon).", "RPBE single point on a slab in our DFT code, with a search for lower electronic states, 2 runs (96 to 135 atoms): 48 to 74 s each on 16 vCPUs (AMD EPYC).", "searches for saddles and their ends with a learned potential, and not DFT (135 atoms): 30 s on one shared H100.", "rev-vdW-DF2 force constants of an adsorbate by finite differences in our DFT code, 7 runs (135 atoms): 1,353 to 4,462 s each on 16 vCPUs (AMD EPYC, Intel Xeon)."]}